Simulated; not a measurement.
{"formula": "VCrSi4", "space_group": "C2/m", "property": "relaxed structure and formation energy", "method": {"name": "r²SCAN", "program": "dft", "known_error": "On alloys and other crystals with few anions or none in our tests, it missed measured formation enthalpies by 0.05 eV per atom and volumes by 1.5% on average. Its competing phases and elements may have used any of our builds. Put on one zero, their energies agreed within 0.13 meV per atom in nine of ten, but about one magnetic run in fifty ended in another state."}, "notes": ["A learned potential took the relaxation's first steps, and DFT finished it. No distortion of lower symmetry was looked for, except any that an order of spins or orbitals brings, so the crystal may be unstable against one.", "The hull is built from a list of measured and predicted phases of these elements, in the same method. Most of those were relaxed by a learned potential and then loosely by DFT, which in a few left the potential's cell as it was.", "In our tests the cohesive energies of 22 transition metals missed by 0.4 eV per atom on average, and a compound carries its elements' errors in proportion.", "The states at the Fermi level are averaged over about 0.1 eV.", "A label such as Si1 counts that element's sites, in the structure's order.", "The formation energy is relative to bcc V, antiferromagnetic bcc Cr and diamond Si.", "r²SCAN puts the magnetic metals Cr, Fe and Co too low in energy beside many of their compounds, so one that has been made can seem unstable, most of all where that element is among its competing phases. In our tests, the formation energies of CoSb, Co₂P, Zr₂Co, HfCo₂, FeGe, FeSi and Cr₃Si lay about 0.1 to 0.2 eV per atom above measured ones, but those of Pt's alloys with Cr or Fe (CrPt₃, FePt, FePt₃ and Fe₃Pt) lay about as far below."], "values": {"formation_energy_eV_per_atom": -0.322, "energy_above_hull_meV_per_atom": 44, "cohesive_energy_eV_per_atom": 4.79, "band_gap_eV": 0.0, "states_at_fermi_level_per_eV_per_atom": 0.4, "unenhanced_sommerfeld_coefficient_mJ_per_K2_per_mol_of_atoms": 0.94, "density_g_per_cm3": 4.94, "volume_Å3_per_atom": 12.07, "magnetic_order": "none", "list_of_orders": [{"order": "parallel spins (0.2 μB on V and 0.2 μB on Cr)", "energy_meV_per_magnetic_atom": -0.7}, {"order": "no moments", "energy_meV_per_magnetic_atom": 0}], "dimensions_of_bonding": 3, "is_polar": false, "nearest_neighbours_Å": {"Cr–Si": 2.49, "Si–Si": 2.49, "V–Si": 2.53}, "neighbours": {"V": "10 Si (8 at 2.53 and 2 at 2.55 Å), 2 V at 3.06 Å and 2 Cr at 3.11 Å", "Cr": "10 Si (4 at 2.49, 4 at 2.50 and 2 at 2.57 Å), 2 Cr at 3.06 Å and 2 V at 3.11 Å", "Si1": "5 Si (1 at 2.49, 2 at 2.55 and 2 at 2.58 Å), 2 Cr at 2.50 Å and 3 V (2 at 2.53 and 1 at 2.55 Å)", "Si2": "5 Si (1 at 2.49, 2 at 2.52 and 2 at 2.55 Å), 3 Cr (2 at 2.49 and 1 at 2.57 Å) and 2 V at 2.53 Å"}, "lowest_mixture_of_other_formulas": [{"formula": "CrSi2", "space_group": "I4/mmm", "share_of_atoms": 0.5, "formation_energy_eV_per_atom": -0.267, "structure_is_from": "the Materials Project"}, {"formula": "VSi2", "space_group": "P6_222", "share_of_atoms": 0.5, "formation_energy_eV_per_atom": -0.464, "structure_is_from": "the Materials Project"}], "energy_above_that_mixture_meV_per_atom": 44}, "structure": {"cell": {"a": 8.217, "b": 3.063, "c": 6.214, "beta": 112.17}, "sites": [["V", "2a", 0, 0, 0], ["Cr", "2c", 0, 0, 0.5], ["Si", "4i", 0.3357, 0, 0.1721], ["Si", "4i", 0.3372, 0, 0.6645]], "relaxed_in": "r²SCAN", "before_relaxation": {"source": "a calculated one from the Alexandria database", "space_group": "C2/m", "cell": {"a": 8.277, "b": 3.094, "c": 6.255, "beta": 112.14}, "sites": [["V", "2a", 0, 0, 0], ["Cr", "2c", 0, 0, 0.5], ["Si", "4i", 0.3355, 0, 0.1717], ["Si", "4i", 0.3369, 0, 0.6648]]}}, "notes_on_the_results": {"notes": ["Another structure of this formula, one from the Materials Project in space group P2, lies 21 meV per atom below the crystal. That structure has a formation energy of −0.343 eV per atom and 12.1 Å³ per atom, and is listed with 18 atoms in its primitive cell. On its own mesh of k-points, that structure's gap is zero in r²SCAN.", "The CrSi₂ in the mixture lies 21 meV per atom below a measured form, which is in space group P6_422 (COD 1532201).", "This is the lowest state found from 16 collinear starts. The list's distances and energies, per V or Cr atom, are from rougher runs with fewer k-points, on the structure relaxed from parallel spins. With the two compared states relaxed and with the full k-points, the lowest of them loses its moments."]}, "run_times": {"relaxation_and_ground_state": ["The learned potential PET-OMat, first guess at the structure, which DFT may not use (6 atoms): 10 s on 4 vCPUs (AMD EPYC).", "r²SCAN single point, 13 runs (6 atoms): from 11 s (735 k-points, light settings) to 28 s (576 k-points, spin-polarised, light settings) on 4 vCPUs (Intel Xeon), summing to 3.5 min.", "r²SCAN single point, 24 runs (spin-polarised): from 7 s (6 atoms, 735 k-points, light settings) to 2.9 min (24 atoms, 200 k-points, light settings) on 16 vCPUs (Intel Xeon), summing to 17 min.", "r²SCAN relaxation, 6 runs: from 5 s (6 atoms, 480 k-points, 6 steps) to 33 s (6 atoms, 480 k-points, spin-polarised, 8 steps) on 16 vCPUs (Intel Xeon), summing to 2.0 min.", "r²SCAN single point (12 atoms, 288 k-points, spin-polarised, light settings): 93 s on 16 vCPUs (Intel Xeon).", "r²SCAN single point with band energies (6 atoms, 735 k-points, bands at 873 k-points): 11 s on 16 vCPUs (Intel Xeon).", "Together these used 5.9 vCPU-hours."]}}